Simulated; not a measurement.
{"formula": "RbFeZrSe3", "space_group": "P2_1/m", "property": "orbital make-up of the electronic states", "method": {"name": "r²SCAN+rVV10, with Löwdin's projections of the states", "program": "our DFT code", "known_error": "In our tests on 61 crystals, our DFT code and VASP agreed within 0.05 eV on a centre and 1 point on a share nine times in ten, but another choice of orbitals often changes a share by 10 to 60% of itself, and typically moves a centre by 0.1 eV, or by 0.3 for an early metal's d and 0.7 for a metal's p."}, "notes": ["Our DFT code projects the states on free atoms' orbitals, made orthogonal by Löwdin's method, and our own script averages over energy, so counts and shares are approximate.", "A shell's centre is the mean energy of the middle 80% of its filled states, over all its element's atoms, and its marks are the means around their 10% and 90% points. Its count includes its share of the bonds, so a formally empty shell has one too.", "Energies are from the valence-band top, and states are counted down to −12 eV, or −17 for Rb 4p, Zr 4d and Se 4p. A shell may have gaps between its marks, so its centre is a mean and needn't be a level. Weight in a distant band can pull a mark far out, and the centre too.", "The shares of the highest filled and the lowest empty state are means over any states that are degenerate with them. Those within 0.3 eV can differ, since a flatter band nearby can outweigh that state.", "The rest of the states lies in shells that aren't named, such as most elements' outer s, or in no orbital, as between the atoms. Most metals' empty p shells aren't projected on, so their neighbours' counts and shares take in part of that weight.", "These states are calculated without spin–orbit coupling, which would split Rb 4p and Se 4p.", "The remaining notes are on the crystal's structure and ground state.", "r²SCAN's large moments can open a gap in a chalcogenide or pnictide of Fe, Co or Ni that is really a metal, as FeSe is, though a real gap may also be over twice as wide.", "r²SCAN+rVV10 can choose the wrong magnetic order, or give one to a crystal that really has none."], "values": {"filled_shells": {"Rb 4p": {"electrons_per_atom": 6.0, "centre_eV": -11.71, "lower_mark_eV": -12.0, "upper_mark_eV": -11.6}, "Fe 3d": {"electrons_per_atom": 6.6, "centre_eV": -2.59, "lower_mark_eV": -4.6, "upper_mark_eV": -0.4}, "Zr 4d": {"electrons_per_atom": 2.8, "centre_eV": null, "lower_mark_eV": null, "upper_mark_eV": -0.5}, "Se 4p": {"electrons_per_atom": 4.8, "centre_eV": -3.31, "lower_mark_eV": -5.0, "upper_mark_eV": -1.5}}, "shares_within_0.3_eV_of_the_valence_band_top_percent": {"Fe 3d": 66, "Zr 4d": 15, "Se 4p": 15, "the rest": 4}, "shares_within_0.3_eV_of_the_conduction_band_bottom_percent": {"Zr 4d": 58, "Fe 3d": 18, "Se 4p": 14, "the rest": 10}, "shares_of_the_highest_filled_state_percent": {"Fe 3d": 78, "Se 4p": 11, "Zr 4d": 6, "the rest": 5}, "shares_of_the_lowest_empty_state_percent": {"Zr 4d": 62, "Fe 3d": 14, "Se 4p": 12, "the rest": 13}}, "structure": {"cell": {"a": 8.993, "b": 3.887, "c": 9.778, "beta": 114.09}, "sites": [["Rb", "2e", 0.2347, 0.25, 0.2534], ["Fe", "2e", 0.095, 0.25, 0.6156], ["Zr", "2e", 0.6944, 0.25, 0.1594], ["Se", "2e", 0.1115, 0.25, 0.8691], ["Se", "2e", 0.5246, 0.25, 0.8507], ["Se", "2e", 0.7928, 0.25, 0.4642]], "relaxed_in": "r²SCAN+rVV10", "starting_structure": "a calculated one from the Alexandria database"}, "ground_state": {"method": "r²SCAN+rVV10", "program": "our DFT code", "energy_above_hull_meV_per_atom": 0, "magnetic_order": "antiferromagnetic"}, "notes_on_the_results": {"notes": ["Part of Zr 4d lies far down, among the s bands, which pull its lower mark down to −8.8 eV, and can pull its centre too, which comes out at −3.16 eV, so neither is given as a value.", "The highest energy at which Rb 4p holds most of the states is −11.48 eV, and the next band begins 5.80 eV above that."]}, "run_times": {"this_property": ["Our DFT code, r²SCAN+rVV10 single point with density of states (24 atoms, 96 k-points, 392-point k-mesh for the density of states, spin-polarised): 12 min on 16 vCPUs (Intel Xeon)."]}}